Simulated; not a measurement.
{"formula": "FeNi5", "space_group": "Cmmm", "property": "shifts of the vibrations at Γ with pressure", "method": {"name": "harmonic modes at Γ, from force constants by displacements in r²SCAN, in cells with 2% less and more volume, with the shape and atoms relaxed, in the same magnetic order", "program": "The DFT code, with our own scripts for the modes and their slopes", "known_error": "In our only test on a metal, Sb, the slope was nearly twice the measured one, while in 14 insulators without moments, half of 62 measured slopes, all under 10 cm⁻¹ per GPa, were met within 0.4."}, "notes": ["A Grüneisen parameter is −d ln ν/d ln V, and a slope is that times the frequency over the bulk modulus, both at zero pressure and 0 K.", "In our tests on 20 non-magnetic metals in r²SCAN, 1.5 times the k-points along each axis changed the highest line's Grüneisen parameter by 3% or less in 18, and by 10 and 14% in the other two.", "In our tests, two codes' Grüneisen parameters differed by up to 0.15 for lines above 170 cm⁻¹, and mostly by up to 0.4 for those from 90 to 150, and none under 90 was compared.", "The k-points can move a metal's low modes far: in our tests a denser mesh raised one by half in one metal, and made a large imaginary one real in another.", "The remaining notes are on the crystal's structure and ground state.", "r²SCAN puts the magnetic metals Cr, Fe and Co too low in energy beside many of their compounds, so one that has been made can seem unstable, most of all where that element is among its competing phases.", "r²SCAN can give a metal moments that are too large, or that the real one lacks, and can choose the wrong order."], "caution": "Some of these results are doubtful; see the notes after them.", "values": {"highest_mode_slope_cm-1_per_GPa": 3.1, "highest_mode_gruneisen_parameter": 2.3, "least_gruneisen_parameter_of_modes_from_50_cm-1": 1.72, "modes": [{"frequency_cm-1": 190, "symmetry": "B3g", "allowed_in": "Raman", "gruneisen_parameter": 1.9, "slope_cm-1_per_GPa": 1.7, "kinetic_energy_and_motion": "Ni 100%"}, {"frequency_cm-1": 190, "symmetry": "B1g", "allowed_in": "Raman", "gruneisen_parameter": 1.84, "slope_cm-1_per_GPa": 1.6, "kinetic_energy_and_motion": "Ni 100%"}, {"frequency_cm-1": 196, "symmetry": "B3u", "allowed_in": "infrared", "gruneisen_parameter": 1.79, "slope_cm-1_per_GPa": 1.6, "kinetic_energy_and_motion": "Ni 79%, Fe 21%"}, {"frequency_cm-1": 196, "symmetry": "B1u", "allowed_in": "infrared", "gruneisen_parameter": 1.82, "slope_cm-1_per_GPa": 1.7, "kinetic_energy_and_motion": "Ni 72%, Fe 28%"}, {"frequency_cm-1": 212, "symmetry": "B3u", "allowed_in": "infrared", "gruneisen_parameter": 1.91, "slope_cm-1_per_GPa": 1.9, "kinetic_energy_and_motion": "Ni 74%, Fe 26%"}, {"frequency_cm-1": 216, "symmetry": "B2u", "allowed_in": "infrared", "gruneisen_parameter": 1.95, "slope_cm-1_per_GPa": 2.0, "kinetic_energy_and_motion": "Ni 90%"}, {"frequency_cm-1": 226, "symmetry": "Ag", "allowed_in": "Raman", "gruneisen_parameter": 1.89, "slope_cm-1_per_GPa": 2.0, "kinetic_energy_and_motion": "Ni 100%"}, {"frequency_cm-1": 228, "symmetry": "B2u", "allowed_in": "infrared", "gruneisen_parameter": 1.72, "slope_cm-1_per_GPa": 1.8, "kinetic_energy_and_motion": "Ni 55%, Fe 45%"}, {"frequency_cm-1": 232, "symmetry": "B1u", "allowed_in": "infrared", "gruneisen_parameter": 2.13, "slope_cm-1_per_GPa": 2.3, "kinetic_energy_and_motion": "Ni 61%, Fe 39%"}, {"frequency_cm-1": 249, "symmetry": "B3g", "allowed_in": "Raman", "gruneisen_parameter": 1.94, "slope_cm-1_per_GPa": 2.3, "kinetic_energy_and_motion": "Ni 100%"}, {"frequency_cm-1": 271, "symmetry": "Ag", "allowed_in": "Raman", "gruneisen_parameter": 2.06, "slope_cm-1_per_GPa": 2.6, "kinetic_energy_and_motion": "Ni 100%"}, {"frequency_cm-1": 275, "symmetry": "B1g", "allowed_in": "Raman", "gruneisen_parameter": 2.25, "slope_cm-1_per_GPa": 2.9, "kinetic_energy_and_motion": "Ni 100%"}, {"frequency_cm-1": 276, "symmetry": "B3u", "allowed_in": "infrared", "gruneisen_parameter": 2.13, "slope_cm-1_per_GPa": 2.8, "kinetic_energy_and_motion": "Ni 64%, Fe 36%"}, {"frequency_cm-1": 288, "symmetry": "B2u", "allowed_in": "infrared", "gruneisen_parameter": 1.92, "slope_cm-1_per_GPa": 2.6, "kinetic_energy_and_motion": "Ni 71%, Fe 29%"}, {"frequency_cm-1": 288, "symmetry": "B1u", "allowed_in": "infrared", "gruneisen_parameter": 2.3, "slope_cm-1_per_GPa": 3.1, "kinetic_energy_and_motion": "Ni 83%, Fe 17%"}], "bulk_modulus_GPa": 214, "percent_change_of_axes_for_1_percent_of_volume": {"a": 0.33, "b": 0.32, "c": 0.34}}, "structure": {"cell": {"a": 3.505, "b": 10.454, "c": 3.514}, "sites": [["Fe", "2a", 0, 0, 0], ["Ni", "2c", 0.5, 0, 0.5], ["Ni", "4i", 0, 0.335, 0], ["Ni", "4j", 0, 0.1676, 0.5]], "relaxed_in": "r²SCAN", "starting_structure": "a calculated one from the Alexandria database"}, "ground_state": {"method": "r²SCAN", "program": "dft", "energy_above_hull_meV_per_atom": 3, "magnetic_order": "ferromagnetic"}, "notes_on_the_results": {"notes": ["If it's really a metal, free electrons largely hide the infrared lines.", "A separate calculation of its harmonic spectrum, by frozen waves, found no imaginary mode at its own wavevectors."]}, "run_times": {"this_property": ["r²SCAN relaxation in a fixed cell, 6 runs (6 atoms, 1,344 k-points, spin-polarised): from 17 s (1 step) to 28 s (3 steps) on 16 vCPUs (AMD EPYC), summing to 2.0 min.", "r²SCAN finite-difference Γ-point phonons with their ground state, 3 runs (6 atoms, 1,344 k-points, spin-polarised): 6.2 to 12 min each on 16 vCPUs, summing to 30 min.", "Together these used 8.4 vCPU-hours."]}}